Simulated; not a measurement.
{"material": "amorphous SiO₂/largely crystalline HfO₂ with an oxide layer of 50% Ge and 50% V, at 3.6×10¹⁴ cations/cm²", "family": "thinner and thicker dipole layers between amorphous silica and largely crystalline hafnia", "design": {"dopant": "V", "codopant": "Ge", "share": 50, "cations": 4}, "added_cations_1e14_per_cm2": {"Ge": 1.81, "V": 1.81}, "method": "Learned potentials made this structure. NEP89 quenched the two films, and PET-MAD relaxed them, and then, with every mass set to 25 u, melted the middle of the stack at 5000 K, held it at 3200 K for 4.5 ps, cooled it to 1400 K in 9 ps and then to 100 K, and relaxed it. r²SCAN at 500 eV (PAW, Γ point, dipole correction) then relaxed it for up to 12 steps, towards 0.12 eV/Å. Atoms tagged 0 stayed where the potentials put them, and those tagged 2 moved as one body. The undoped stacks' and crystalline oxides' values were calculated beforehand in the DFT code, with the same PAW files. A threshold shift is the vacuum step of a blank, which is the same stack with a layer of HfO₂, less this stack's. The blank's layer has as many cations as this one. What HSE06 adds to the blank is taken from a blank with eight. No cell was tested for whether bonds still join the silica to the hafnia.", "check_against_measurements": "At this dose the method failed its check. With La, Al and Y, mean shifts from the blank were 0.165 V off, where predicting no shift gives 0.166, though the three came out in the measured order. From the stack with no layer, which wasn't the check's zero, they were 0.05 V off. The measured values were interpolated or scaled from other doses, and the other elements and quantities are unchecked at this one. No measured shift was compared for Ge. No measured shift was compared for V.", "limits": "There is no silicon channel, gate metal or fixed charge, and the layer was put at the interface by hand. The potentials have no explicit long-range electrostatics. PET-MAD's energies favour large dipoles more than r²SCAN's do, so it probably exaggerates differences between layers. The slab's free faces can set its gap. The melt's height is fixed by an assumed volume for each oxide, which the added thickness mostly repeats.", "note": "This is one small glass. Its step scatters from glass to glass by 0.6 to 1.2 V, depending on the layer, so only the mean of many is a prediction. A state's shares are as the DFT code divides it among the atoms, and another division would give other shares.", "zero_of_the_shifts": "The blank only adds HfO₂ to HfO₂, which should shift nothing, yet its vacuum step lies 0.21 ± 0.05 V from that of the stack with no layer, for an unknown cause. So the zero of these shifts is unsure by about that much, and those from the blank were mostly more negative than the measured ones. This layer's mean shift is negative from the blank and positive from the stack with no layer, so the calculation doesn't show which way it moves a threshold.", "threshold_shift_of_all_cells_V": {"mean": -0.14, "standard_error": 0.072, "cells": 121, "mean_from_the_stack_with_no_layer": 0.063}, "r2SCAN": {"vacuum_step_hafnia_less_silica_eV": 0.548, "slab_gap_eV": 1.369, "highest_filled_state_shares": {"O": 0.95, "Si": 0.0, "Hf": 0.05, "Ge": 0.0, "V": 0.0}, "lowest_empty_state_shares": {"O": 0.27, "Si": 0.02, "Hf": 0.0, "Ge": 0.0, "V": 0.71}, "threshold_shift_V": -1.919, "largest_force_left_eV_per_angstrom": 0.102, "dopants": {"Ge": {"effective_coordination_number": 3.44, "oxygen_bond_angstrom": 1.742, "share_of_its_oxygens_on_Si": 0.29, "share_of_its_oxygens_on_Hf": 0.71}, "V": {"effective_coordination_number": 4.02, "oxygen_bond_angstrom": 1.759, "share_of_its_oxygens_on_Si": 0.4, "share_of_its_oxygens_on_Hf": 0.6}}, "Si_O_Si_bridges": 43, "oxygens_on_one_Si": 9, "O_O_bonds": 0}, "structure_from_the_learned_potentials": {"cell_angstrom": [10.5, 10.5, 28.0], "elements": "O O O O O O O O O Si O O Si Si O Si Si Si O O O O O O O Si O O O O O Si O O O O O O O O O O Si Si Si O Si O O O Si O O O Si Si O O Si Si Si O Si O Si Si O O Si O Si Si O Hf O O O O O O O Hf Hf O O O Hf Hf O Hf O O O Hf Hf O Hf O O O Hf O O O O O O Hf O O O O Hf O O Hf O Hf Hf O O O O Hf O Hf O O O O O Hf O Hf Hf O Hf Hf O Hf O Hf O O O Ge O O O O V Ge O O O O V", "tags": "1001000100101011101011011101100011011110001100100000001011101111101100002221211212211121211222111111121212112122211111221221121112222212212221221111111111111", "positions_angstrom": [[0.484, 1.627, 9.917], [7.977, 2.748, 6.839], [0.426, 9.484, 7.421], [3.313, 9.089, 12.957], [2.584, 2.646, 5.711], [4.185, 0.449, 6.172], [9.515, 9.741, 5.234], [2.03, 5.513, 10.043], [2.039, 4.202, 7.738], [7.746, 1.691, 8.034], [1.458, 8.39, 11.034], [6.371, 1.012, 7.577], [1.911, 1.756, 9.313], [0.568, 9.525, 5.795], [8.326, 7.33, 14.394], [5.44, 5.622, 9.521], [3.199, 5.361, 11.243], [9.56, 9.828, 8.209], [6.466, 9.96, 10.259], [1.297, 8.131, 5.297], [8.544, 5.988, 10.17], [3.077, 2.242, 10.281], [8.597, 4.931, 5.597], [9.262, 7.934, 11.739], [7.326, 2.044, 9.548], [2.835, 2.56, 11.961], [0.085, 3.268, 6.209], [7.244, 6.177, 12.492], [5.907, 7.225, 9.635], [8.351, 9.051, 7.453], [9.152, 0.88, 8.039], [5.559, 10.349, 6.83], [0.262, 5.975, 15.33], [9.797, 5.597, 12.569], [2.138, 6.81, 7.473], [4.002, 8.831, 10.407], [9.875, 9.288, 9.679], [6.454, 1.65, 11.916], [2.649, 4.148, 12.133], [9.245, 4.48, 8.181], [2.243, 1.184, 7.864], [7.773, 6.522, 7.548], [8.669, 6.415, 11.724], [4.662, 9.123, 13.89], [9.147, 3.828, 6.673], [1.614, 5.299, 5.414], [5.539, 1.553, 13.262], [8.038, 7.598, 5.212], [1.598, 0.23, 5.462], [6.657, 4.666, 8.808], [1.607, 3.85, 6.219], [4.051, 5.562, 8.731], [10.165, 6.702, 6.577], [6.602, 9.758, 5.69], [7.178, 0.899, 10.706], [1.216, 6.734, 6.138], [4.084, 2.136, 12.842], [6.811, 2.24, 19.146], [5.431, 8.825, 9.603], [2.69, 1.112, 6.294], [6.724, 6.803, 13.948], [1.72, 3.987, 17.076], [10.414, 8.885, 11.148], [5.767, 8.005, 13.449], [2.988, 8.307, 11.59], [8.066, 5.465, 8.729], [4.796, 5.042, 10.917], [8.75, 0.709, 11.045], [8.619, 6.443, 6.176], [5.19, 9.317, 8.062], [2.451, 5.576, 8.486], [8.099, 9.102, 5.841], [5.552, 3.945, 20.971], [4.082, 7.446, 22.358], [2.786, 2.199, 22.733], [4.183, 5.698, 18.786], [5.228, 9.195, 22.784], [6.732, 5.319, 19.134], [1.479, 1.803, 12.296], [8.081, 3.947, 20.781], [6.288, 2.275, 14.488], [6.668, 5.695, 21.262], [1.417, 2.198, 21.258], [9.808, 4.454, 17.788], [6.817, 0.659, 17.128], [4.399, 9.033, 15.445], [1.419, 9.197, 21.256], [0.698, 5.827, 17.296], [10.48, 2.195, 22.785], [2.966, 0.589, 18.626], [9.475, 9.824, 18.05], [2.787, 9.2, 22.731], [2.785, 5.701, 22.732], [4.082, 0.445, 22.361], [0.367, 2.471, 17.48], [7.607, 8.836, 16.398], [3.075, 4.028, 18.647], [5.07, 7.509, 17.44], [1.671, 5.702, 19.118], [4.262, 0.736, 16.968], [5.445, 9.506, 17.06], [2.832, 7.447, 20.774], [4.244, 9.433, 18.733], [5.226, 5.695, 22.784], [7.119, 9.107, 18.941], [8.036, 5.698, 22.738], [9.58, 1.923, 16.082], [5.519, 2.298, 17.428], [0.302, 3.948, 20.972], [4.17, 2.287, 18.95], [0.303, 7.448, 20.971], [10.48, 9.197, 22.784], [9.332, 7.447, 22.364], [1.742, 9.245, 19.104], [1.434, 0.605, 17.2], [8.106, 3.913, 18.668], [3.22, 6.763, 11.997], [5.752, 5.591, 17.257], [4.08, 3.945, 22.362], [8.082, 0.447, 20.779], [7.686, 6.636, 17.492], [8.038, 2.199, 22.739], [8.083, 7.446, 20.78], [8.339, 2.185, 14.632], [4.455, 3.986, 17.008], [6.669, 2.197, 21.264], [9.978, 7.46, 17.898], [0.109, 10.113, 12.228], [7.004, 3.741, 17.021], [2.831, 0.447, 20.775], [5.554, 0.447, 20.972], [9.334, 0.446, 22.362], [0.303, 0.447, 20.968], [1.417, 5.699, 21.258], [3.34, 7.543, 18.686], [5.228, 2.196, 22.788], [6.67, 9.197, 21.261], [0.713, 9.172, 17.262], [5.556, 7.446, 20.971], [9.332, 3.946, 22.365], [8.037, 9.199, 22.737], [8.103, 0.58, 18.683], [2.829, 3.947, 20.777], [10.479, 5.697, 22.786], [9.524, 2.188, 12.941], [8.714, 9.117, 14.999], [8.227, 0.072, 14.254], [6.14, 5.992, 15.18], [1.648, 2.276, 19.139], [2.024, 7.518, 17.129], [10.287, 1.261, 11.793], [9.477, 5.601, 14.302], [10.364, 9.013, 15.437], [8.566, 4.198, 14.614], [9.369, 2.134, 18.804], [5.372, 0.009, 13.561], [8.282, 8.081, 17.942]]}, "structure_after_r2SCAN": {"cell_angstrom": [10.5, 10.5, 28.0], "elements": "O O O O O O O O O Si O O Si Si O Si Si Si O O O O O O O Si O O O O O Si O O O O O O O O O O Si Si Si O Si O O O Si O O O Si Si O O Si Si Si O Si O Si Si O O Si O Si Si O Hf O O O O O O O Hf Hf O O O Hf Hf O Hf O O O Hf Hf O Hf O O O Hf O O O O O O Hf O O O O Hf O O Hf O Hf Hf O O O O Hf O Hf O O O O O Hf O Hf Hf O Hf Hf O Hf O Hf O O O Ge O O O O V Ge O O O O V", "tags": "1001000100101011101011011101100011011110001100100000001011101111101100002221211212211121211222111111121212112122211111221221121112222212212221221111111111111", "positions_angstrom": [[0.485, 1.545, 9.924], [7.977, 2.748, 6.839], [0.426, 9.484, 7.421], [3.308, 8.99, 12.97], [2.584, 2.646, 5.711], [4.185, 0.449, 6.172], [9.515, 9.741, 5.234], [2.019, 5.465, 10.034], [2.039, 4.202, 7.738], [7.746, 1.691, 8.034], [1.475, 8.378, 10.983], [6.371, 1.012, 7.577], [1.913, 1.684, 9.34], [0.568, 9.525, 5.795], [8.342, 7.189, 14.305], [5.441, 5.622, 9.527], [3.198, 5.305, 11.228], [9.56, 9.828, 8.209], [6.458, 9.986, 10.25], [1.297, 8.131, 5.297], [8.595, 5.997, 10.128], [3.087, 2.173, 10.291], [8.597, 4.931, 5.597], [9.307, 7.863, 11.731], [7.33, 2.054, 9.542], [2.835, 2.497, 11.966], [0.085, 3.268, 6.209], [7.273, 6.054, 12.401], [5.908, 7.228, 9.631], [8.351, 9.051, 7.453], [9.152, 0.88, 8.039], [5.559, 10.349, 6.83], [0.28, 5.806, 15.23], [9.83, 5.485, 12.499], [2.138, 6.81, 7.473], [4.008, 8.823, 10.409], [9.865, 9.251, 9.669], [6.514, 1.712, 11.932], [2.668, 4.089, 12.12], [9.245, 4.48, 8.181], [2.243, 1.184, 7.864], [7.773, 6.522, 7.548], [8.713, 6.346, 11.697], [4.745, 9.028, 13.768], [9.147, 3.828, 6.673], [1.614, 5.299, 5.414], [5.539, 1.441, 13.218], [8.038, 7.598, 5.212], [1.598, 0.23, 5.462], [6.657, 4.666, 8.808], [1.607, 3.85, 6.219], [4.051, 5.562, 8.731], [10.165, 6.702, 6.577], [6.602, 9.758, 5.69], [7.193, 0.916, 10.716], [1.216, 6.734, 6.138], [4.081, 2.042, 12.83], [6.891, 2.11, 19.033], [5.438, 8.833, 9.615], [2.69, 1.112, 6.294], [6.744, 6.674, 13.858], [1.823, 3.863, 16.962], [10.426, 8.84, 11.131], [5.777, 7.851, 13.312], [2.988, 8.266, 11.576], [8.066, 5.465, 8.729], [4.799, 5.003, 10.901], [8.761, 0.684, 11.016], [8.619, 6.443, 6.176], [5.19, 9.317, 8.062], [2.451, 5.576, 8.486], [8.099, 9.102, 5.841], [5.629, 3.822, 20.864], [4.16, 7.323, 22.252], [2.864, 2.076, 22.627], [4.261, 5.582, 18.692], [5.306, 9.073, 22.677], [6.809, 5.17, 19.003], [1.465, 1.764, 12.308], [8.159, 3.824, 20.674], [6.189, 2.038, 14.561], [6.746, 5.573, 21.155], [1.495, 2.076, 21.152], [9.9, 4.317, 17.685], [6.957, 0.56, 16.996], [4.611, 9.024, 15.333], [1.496, 9.075, 21.15], [0.79, 5.678, 17.186], [10.557, 2.073, 22.678], [3.06, 0.453, 18.532], [9.542, 9.668, 17.961], [2.865, 9.078, 22.624], [2.863, 5.579, 22.626], [4.159, 0.323, 22.254], [0.474, 2.347, 17.39], [7.672, 8.68, 16.337], [3.172, 3.903, 18.552], [5.113, 7.38, 17.315], [1.752, 5.584, 19.001], [4.372, 0.582, 16.913], [5.578, 9.375, 17.021], [2.909, 7.325, 20.667], [4.321, 9.288, 18.664], [5.304, 5.572, 22.677], [7.167, 9.01, 18.833], [8.114, 5.576, 22.631], [9.662, 1.764, 16.013], [5.606, 2.166, 17.3], [0.379, 3.825, 20.865], [4.253, 2.162, 18.84], [0.38, 7.325, 20.864], [10.558, 9.074, 22.677], [9.41, 7.324, 22.257], [1.81, 9.112, 18.986], [1.522, 0.473, 17.1], [8.195, 3.766, 18.563], [3.21, 6.717, 11.952], [5.819, 5.486, 17.17], [4.158, 3.822, 22.255], [8.16, 0.324, 20.673], [7.768, 6.495, 17.415], [8.116, 2.076, 22.632], [8.161, 7.323, 20.673], [8.276, 2.041, 14.735], [4.559, 3.867, 16.921], [6.747, 2.075, 21.157], [10.06, 7.315, 17.818], [0.102, 10.042, 12.238], [7.149, 3.552, 16.872], [2.909, 0.325, 20.668], [5.631, 0.325, 20.865], [9.412, 0.323, 22.256], [0.381, 0.324, 20.861], [1.495, 5.576, 21.151], [3.39, 7.418, 18.583], [5.306, 2.073, 22.682], [6.747, 9.074, 21.154], [0.781, 9.052, 17.16], [5.633, 7.323, 20.864], [9.409, 3.824, 22.259], [8.115, 9.077, 22.63], [8.199, 0.459, 18.591], [2.907, 3.825, 20.67], [10.557, 5.575, 22.68], [9.51, 2.029, 13.024], [8.748, 8.984, 14.934], [8.219, -0.064, 14.201], [6.165, 5.85, 15.076], [1.734, 2.158, 19.029], [2.082, 7.392, 17.005], [10.277, 1.194, 11.838], [9.477, 5.445, 14.228], [10.402, 8.866, 15.346], [8.55, 4.043, 14.482], [9.467, 2.003, 18.704], [5.43, -0.142, 13.213], [8.38, 7.924, 17.897]]}, "run_times": ["melt and quench of 2 cells with the learned potential PET-MAD, 64 runs (157 atoms): 1,964 to 4,456 s each on 4 vCPUs (AMD EPYC, Intel Xeon).", "r²SCAN relaxation, 128 runs (157 atoms): 90 to 927 s each on 16 vCPUs (AMD EPYC, Intel Xeon).", "HSE06 single point, 4 runs (157 atoms): 409 to 701 s each on 16 vCPUs (AMD EPYC)."]}